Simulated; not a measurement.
{"formula": "Y6BiSb2Te3", "space_group": "C2/m", "property": "orbital make-up of the electronic states", "method": {"name": "r²SCAN+rVV10, with Löwdin's projections of the states", "program": "our DFT code", "known_error": "In our tests on 61 crystals, our DFT code and VASP agreed within 0.05 eV on a centre and 1 point on a share nine times in ten, but another choice of orbitals often changes a share by 10 to 60% of itself, and typically moves a centre by 0.1 eV, or by 0.3 for an early metal's d and 0.7 for a metal's p."}, "notes": ["Our DFT code projects the states on free atoms' orbitals, made orthogonal by Löwdin's method, and our own script averages over energy, so counts and shares are approximate.", "A shell's centre is the mean energy of the middle 80% of its filled states, over all its element's atoms, and its marks are the means around their 10% and 90% points. Its count includes its share of the bonds, so a formally empty shell has one too.", "Energies are from the Fermi level, and states are counted down to −17 eV. A shell may have gaps between its marks, so its centre is a mean and needn't be a level. Weight in a distant band can pull a mark far out, and the centre too.", "Densities of states are of both spins, and are converged to about 5%, except beside narrow peaks and in dips. Those at the Fermi level are averaged over about 0.1 eV, so beside a steep edge they take in its tail.", "The rest of the states lies in shells that aren't named, such as most elements' outer s, or in no orbital, as between the atoms. Most metals' empty p shells aren't projected on, so their neighbours' counts and shares take in part of that weight.", "The d shell of Y is wide enough to take in part of the neighbours' states, so its weight in the filled states and at the Fermi level can be too high.", "These states are calculated without spin–orbit coupling, which would split Bi 6p, Sb 5p and Te 5p."], "structure": {"cell": {"a": 19.05, "b": 4.371, "c": 8.749, "beta": 103.05}, "sites": [["Y", "4i", 0.1669, 0, 0.0929], ["Y", "4i", 0.1695, 0, 0.5771], ["Y", "4i", 0.4965, 0, 0.7494], ["Bi", "2a", 0, 0, 0], ["Sb", "4i", 0.3331, 0, 0.6662], ["Te", "2c", 0, 0, 0.5], ["Te", "4i", 0.3345, 0, 0.1664]], "relaxed_in": "r²SCAN+rVV10", "starting_structure": "a calculated one from the Alexandria database"}, "values": {"filled_shells": {"Y 4d": {"electrons_per_atom": 2.1, "centre_eV": null, "lower_mark_eV": null, "upper_mark_eV": -0.4}, "Bi 6s": {"electrons_per_atom": 1.6, "centre_eV": -11.58, "lower_mark_eV": -11.7, "upper_mark_eV": -11.1}, "Bi 6p": {"electrons_per_atom": 3.9, "centre_eV": -2.95, "lower_mark_eV": -4.6, "upper_mark_eV": -2.0}, "Sb 5s": {"electrons_per_atom": 1.5, "centre_eV": -10.06, "lower_mark_eV": -10.4, "upper_mark_eV": -9.4}, "Sb 5p": {"electrons_per_atom": 3.9, "centre_eV": -3.14, "lower_mark_eV": -4.6, "upper_mark_eV": -2.3}, "Te 5s": {"electrons_per_atom": 1.6, "centre_eV": -12.79, "lower_mark_eV": -13.1, "upper_mark_eV": -12.4}, "Te 5p": {"electrons_per_atom": 4.6, "centre_eV": -4.48, "lower_mark_eV": -5.5, "upper_mark_eV": -3.1}}, "states_at_the_fermi_level_per_eV_per_atom": 0.39, "mean_states_per_eV_per_atom_in_ranges_from_the_fermi_level": {"−1.5 to 0 eV": 0.17, "−0.3 to 0 eV": 0.33, "0 to 0.3 eV": 0.44, "0 to 1.5 eV": 0.74}, "shares_at_the_fermi_level_percent": {"Y 4d": 83, "Te 5p": 5, "Sb 5p": 3, "Bi 6p": 2, "the rest": 6}, "states_at_the_fermi_level_per_eV_per_atom_of_its_element": {"Y 4d": 0.65, "Bi 6s": 0.005, "Bi 6p": 0.1, "Sb 5s": 0.004, "Sb 5p": 0.071, "Te 5s": 0.005, "Te 5p": 0.076}}, "ground_state": {"method": "r²SCAN+rVV10", "program": "our DFT code", "energy_above_hull_meV_per_atom": 3, "magnetic_order": "none"}, "notes_on_the_results": {"notes": ["Part of Y 4d lies far down, among the s bands, which pull its lower mark down to −8.7 eV, and can pull its centre too, which comes out at −3.30 eV, so neither is given as a value.", "Within 1.5 eV of the Fermi level the density of states, per eV and atom and averaged over about 0.1 eV, is highest (1.19) at the upper end of that range. Within 1.5 eV of the Fermi level it is lowest (0.040) at −1.40 eV."]}, "run_times": {"this_property": ["Our DFT code, r²SCAN+rVV10 single point with density of states (12 atoms, 256 k-points, 2,048-point k-mesh for the density of states): 1.9 min on 16 vCPUs (AMD EPYC)."]}}